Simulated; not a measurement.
{"formula": "Sc5Mg2RuRh2", "space_group": "P4/mbm", "property": "electric field gradients and quadrupole couplings", "method": {"name": "r²SCAN", "program": "dft", "known_error": "In our tests on 74 crystals, 83 quadrupole couplings of various elements lay typically 10% from the measured ones, and within 25% four times in five, though small ones can be far off."}, "notes": ["The gradients are for atoms at rest. Vzz is the tensor's principal value of largest size. A coupling is the size of eQVzz/h, for the isotope's tabulated quadrupole moment Q (Stone, IAEA, INDC(NDS)-0833, 2021). A site's number counts its element's sites in the structure's order."], "caution": "Some of these results are doubtful; see the notes after them.", "structure": {"cell": {"a": 10.969, "c": 3.325}, "sites": [["Sc", "2c", 0, 0.5, 0.5], ["Sc", "8j", 0.0604, 0.1943, 0.5], ["Mg", "4g", 0.18, 0.68, 0], ["Ru", "2a", 0, 0, 0], ["Rh", "4g", 0.3696, 0.8696, 0]], "relaxed_in": "r²SCAN", "starting_structure": "a calculated one from the Alexandria database"}, "values": {"sites": {"Sc1": {"Vzz_1e21_V_per_m2": 4.55, "asymmetry": 0.01, "Vzz_axis": "at right angles to c", "isotope": "45Sc", "quadrupole_coupling_size_MHz": 24.2, "highest_NQR_line_MHz": 5.19}, "Sc2": {"Vzz_1e21_V_per_m2": 5.06, "asymmetry": 0.4, "Vzz_axis": "at right angles to c", "isotope": "45Sc", "quadrupole_coupling_size_MHz": 26.9, "highest_NQR_line_MHz": 5.68}, "Mg": {"Vzz_1e21_V_per_m2": 0.62, "asymmetry": 0.55, "isotope": "25Mg", "quadrupole_coupling_size_MHz": 3.0, "highest_NQR_line_MHz": 0.855}, "Ru": {"Vzz_1e21_V_per_m2": -9.11, "asymmetry": 0.0, "isotope": "101Ru", "quadrupole_coupling_size_MHz": 101, "highest_NQR_line_MHz": 30.4}, "Rh": {"Vzz_1e21_V_per_m2": -1.31, "asymmetry": 0.38}}}, "ground_state": {"method": "r²SCAN", "program": "dft", "energy_above_hull_meV_per_atom": 87, "magnetic_order": "none"}, "notes_on_the_results": {"notes": ["At Mg, Ru and Rh, a coarser mesh of k-points may change the gradient by up to a quarter, or by 0.04 × 10²¹ V/m² where it is small."]}, "run_times": {"this_property": ["r²SCAN single point with electric field gradients, 2 runs (20 atoms): 23 s (256 k-points) and 26 s (500 k-points) on 16 vCPUs (Intel Xeon)."]}}